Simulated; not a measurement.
{"subject": "2H-MoS₂ with Br on 6.25% of the S sites (2.3×10²¹ cm⁻³)", "series": ["Dopants on 6.25% of the S sites of 2H-MoS₂ (2.3×10²¹ cm⁻³)", "Br on S in 2H-MoS₂"], "host": {"name": "2H-MoS₂", "space_group": "P6_3/mmc", "conventional_vectors_ang": {"a": [3.173, 0.0, 0.0], "b": [-1.587, 2.748, 0.0], "c": [0.0, 0.0, 12.436]}, "about": "Its lattice was relaxed beforehand in our DFT code, with r²SCAN+rVV10. It's the bulk layered crystal, and not a monolayer. Where the cell has several layers, only one holds a dopant.", "conduction_edge_at": "0.53 of the way from Γ to K", "valence_edge_at": "Γ"}, "cell": {"about": "One neutral dopant in a periodic cell with the undoped lattice, so the dopants form an ordered array, all of them substitutional, with no pairs, clusters or compensating defects. It doesn't show whether so much can be dissolved, or how much of it would be active in a real sample. In particular, one neutral dopant can't form a negative DX centre by taking another's electron.", "formula": "Mo8S15Br", "nearest_dopants_apart_ang": 6.3, "vectors_ang": [[3.173, -5.496, 0.0], [-3.173, -5.496, 0.0], [0.0, 0.0, -12.436]]}, "structure": {"method": "r²SCAN+rVV10 in VASP 6.6.1 (our patched build), on a k-mesh of 4×4×4, shifted off Γ, with our own optimiser. PBEsol first relaxed 6 starts with no symmetry in a cell of 72 atoms: the dopant on its site, with its neighbours moved out or in, with a bond broken in either of two ways, and shaken. r²SCAN+rVV10 then relaxed the lowest few there, each with the symmetry that it nearly had, and the best once more with no symmetry and a bond stretched. The lowest, and up to three others that might be lower at this concentration, were then relaxed in this cell. A form with less symmetry is taken only if it's lower by about 0.03 eV. In r²SCAN+rVV10, a dopant whose valence differs from the replaced atom's began with a moment, and unless one is given lost it, or was lower without it. A hybrid's own relaxation, which wasn't run, might trap a carrier that this leaves free.", "site": "S site, beside 3 Mo", "point_group": "3m", "keeps_the_site's_symmetry": true, "dopant's_move_ang": 0.27, "bonds_ang": ["Mo 2.643", "Mo 2.643", "Mo 2.643"], "the_replaced_atom's_bonds_ang": ["Mo 2.405", "Mo 2.405", "Mo 2.405"], "atoms_near_the_dopant_ang": ["Br 0.000 0.000 0.000", "Mo 0.000 1.872 1.866", "Mo -1.621 -0.936 1.866", "Mo 1.621 -0.936 1.866"]}, "lattice_strain": {"method": "r²SCAN+rVV10 in VASP 6.6.1 (our patched build): the doped cell's stress, less the undoped cell's and corrected for the plane waves' cutoff and the forces left on its atoms, over the host's stiffness. This is the strain that would free the cell, to first order, averaged over the dopant's orientations. It includes the free carriers' own effect. The bands below are at the undoped lattice, and the gap's further change is the undoped host's under this strain, in r²SCAN+rVV10.", "known_error": "Against measured lattices, for 17 dopants in Si, Ge, diamond, GaAs, GaSb and two oxides, the median error in the strain over the dopants' density was 0.25 Å³, or 9%, with every sign right, which passed our check. In those oxides, Nb's in SrTiO₃ was 1% too large, and Sn's in In₂O₃ 37% too small. It has no layered host.", "mean_linear_strain_percent": 0.43, "by_axis_percent": {"across c": 0.277, "along c": 0.736}, "linear_strain_over_the_dopants'_density_ang3": 1.86, "gap's_further_change_eV": 0.035}, "bands": {"method": "Each method is a self-consistent run in VASP 6.6.1 (our patched build) on the structure above, with a Gaussian smearing of 0.08 eV and no spin–orbit coupling. Our own script unfolds its orbitals by projecting them on the host's Bloch states. A doped cell's band edge is where most of the weight of the host's edge state has gone, so the dopant's own states may lie in the gap beyond it. Where the dopant splits degenerate states, an edge or valley is the mean of those that fold onto one k-point of the cell. Changes are from the same cell with no dopant, and an edge's own shift is against the mean potential at the cores of the host's atoms beyond the dopant's neighbours. A share on an atom is that of the weight within all the atoms' spheres. Carriers count as free where over half of their orbital (or 35%, if that gives a whole number of them) lies on the host's few states nearest the edge, or nearly all on its nearest dozen, and the edge itself holds some. Two filled orbitals that share one such state evenly count as one. The plane waves reach 330 eV, with the PAW files Br_GW, Mo_sv and S_GW. The undoped host's Fermi surface for that many carriers comes from fine k-meshes of its primitive cell, in the same method, at 0 K, and gives the rigid bands' values. The unfolded band's shift and slope at 2 pairs of k-points then give the values with the dopant, and those with the same carriers in a uniform background in its place. Those points lie away from the array's Bragg planes, on HSE06's surface for the nearest of 0.5, 1, 2 or 3 carriers in the cell. An ordered array also slows an orbital just by mixing in the host's states that it folds nearby, as a random alloy wouldn't. So the slope is divided by that which the same mixture of up to 14 of the nearest would have in the rigid bands. The Fermi level and the edges keep the array's repulsion between those states, except among nearly level ones, whose mean is taken. The optical mass is ne²/ε₀ωp², with ωp unscreened, so a measured plasma edge lies lower by about √ε∞. It has no enhancement by phonons. None of these functionals has the carriers' dynamical screening, which narrows a real doped crystal's gap, and only the hybrid has part of their exchange. The array folds host states near the conduction edge onto each other, and the dopant's self-consistent potential mixes them. The scattering potential is the root-mean-square matrix element between those that first become nearly level, about 0.02 eV from the edge and 1.14 Å⁻¹ apart, times the cell's volume. Where a second band is nearly level at the same wavevector, the mean includes the element with it too, which may be zero by symmetry. In the Born approximation the rate of scattering between them goes as its square. It isn't a mobility, and says nothing of scattering between other states. It's left out where the dopant mixes them strongly with further levels. Levels are from the doped cell's valence edge, and their ranges are over the k-points that were run. The dopant's own are the states with over a quarter of their weight on it, within the energies that were looked at. For these levels, an edge that isn't well defined is taken as the undoped cell's, aligned by the potential at the cores, or, in a cell with no free carriers or partly filled band, as its lowest empty level, if that is higher.", "known_error": "The masses missed our check against measured plasma energies: for 10 pairs of host and dopant, HSE06's median error was 32%, and the meta-GGAs' 19 to 34%. In HSE06, Mo in In₂O₃ got no mass, and counts as a miss. P in Ge was within 1%, Sn in In₂O₃ about 10% too light, C in GaAs 45% too heavy, and Nb in SrTiO₃ 65% too light. Two labs' masses for Al in ZnO themselves differ by a factor of 1.8. The rise of the absorption edge, or of the Fermi level over the valence edge, missed our check: for 10 donors in oxides and GaN, HSE06's was always above the measured one, by a median of 0.24 eV, or 82%, and the meta-GGAs' by 0.23 to 0.29 eV. It had the right order in 39 of the 41 pairs of one lab's samples that differ by over 0.05 eV. The gap's narrowing by carriers missed our check: for Si in β-Ga₂O₃ and Zn in GaAs, HSE06 gave only about 12% of that inferred from measurements, and the meta-GGAs about 5%. Which of a dopant's carriers are bound, and its own levels, weren't checked against measurements, and one dopant in a cell can't be a mixture of charge states. Mo on 6.25% of In₂O₃'s In sites has no free electrons here in HSE06, though measured Mo-doped films have 2 to 5×10²⁰ cm⁻³. In our tests on F in ZnO and Al in Si, a cutoff of 620 eV with finer grids moved the meta-GGAs' change of gap, Fermi level and mass by at most 1%. For Al in 54 atoms of Si, a finer k-mesh moved HSE06's by 3%, 1% and under 1%. The array's shape matters. For 147 dopants in two shapes of cell, scaled to one concentration, r²SCAN's change of gap differed by a median of 0.012 eV (28% of it), and for one in ten by over 0.04 eV, or more than its own size. Between two shapes of cell, for 120 donors and acceptors in r²SCAN, the dopant's effect on the Fermi level differed by a median of 0.006 eV (2% of its depth), and for one in ten by over 0.04 eV (9%). Its effect on the mass differed by under 4% of the mass for nine in ten. ", "HSE06, a screened hybrid": {"k_mesh": "3×3×3, through Γ", "spin": "It was started with a moment, and the array's moments are all parallel. An edge's level is the two spins' mean.", "outcome": "Each dopant gives 1 free electron to the host's conduction band, or 2.3×10²¹ cm⁻³.", "moment_bohr_magnetons": {"in_the_dopant's_sphere": 0.06, "in_its_neighbours'": 1.0}, "undoped_gap_eV": 1.489, "conduction_edge": {"note": "It isn't well defined, since the dopant spreads its weight over levels that lie well apart.", "split_in_the_majority_spin_between": [{"shift_eV": -0.942, "weight_percent": 15}, {"shift_eV": -0.24, "weight_percent": 33}, {"shift_eV": -0.19, "weight_percent": 21}, {"shift_eV": 0.105, "weight_percent": 16}, {"shift_eV": 0.402, "weight_percent": 7}]}, "valence_edge": {"shift_eV": -0.041, "weight_kept_percent": 96, "on_the_dopant_percent": 0.4, "minority_spin_over_majority_eV": 0.104}, "next_valleys": [{"band": "conduction", "at": "K", "from_the_edge_when_undoped_eV": 0.002, "change_eV": null}], "free_electrons": {"undoped_in_a_uniform_background": {"gap_change_eV": -0.022, "fermi_level_above_the_conduction_edge_eV": 0.184, "optical_mass_in_electron_masses": 0.767, "unscreened_plasma_energy_eV": 2.04}, "undoped_with_rigid_bands": {"fermi_level_above_the_conduction_edge_eV": 0.186, "optical_mass_in_electron_masses": 0.758, "optical_mass_by_axis": {"across c": 0.634, "along c": 1.24}, "unscreened_plasma_energy_eV": 2.05, "states_at_the_fermi_level_per_eV_cm3": 1.8e+22}}, "impurity_bands_in_the_gap": [{"spin": "majority", "range_at_its_few_k_points_eV": [0.57, 1.76], "on_the_dopant_percent": 10, "on_its_neighbours_percent": 73, "can_hold_electrons": 1}], "energies_looked_at_eV": [-1.0, 2.8], "notes": ["We couldn't follow the unfolded band at the sampled k-points, where the dopant mixes strongly with it or another band crosses it, so it's given no Fermi level or mass.", "Its k-mesh is too coarse to give a wide band's mean level or filling, and may part one such band into several entries."]}, "r²SCAN, a meta-GGA": {"k_mesh": "6×6×6, shifted off Γ", "spin": "It was started with a moment, and lost it.", "outcome": "The dopant mixes so strongly with the host's conduction band that its electrons are neither clearly free nor clearly bound, so they are given no number, Fermi level or mass.", "undoped_gap_eV": 1.03, "gap_change_eV": -0.143, "conduction_edge": {"shift_eV": -0.186, "weight_kept_percent": 88, "on_the_dopant_percent": 4.2, "split_between": [{"shift_eV": -0.438, "weight_percent": 23}, {"shift_eV": -0.185, "weight_percent": 30}, {"shift_eV": -0.067, "weight_percent": 27}, {"shift_eV": 0.151, "weight_percent": 8}]}, "valence_edge": {"shift_eV": -0.042, "weight_kept_percent": 97, "on_the_dopant_percent": 0.4}, "next_valleys": [{"band": "conduction", "at": "K", "from_the_edge_when_undoped_eV": 0.064, "change_eV": 0.185}], "scattering_potential_for_electrons_eV_ang3": 38.0, "notes": ["It may also have a state with a moment, as another method does. Their energies weren't compared."]}, "TASK, a meta-GGA made for band gaps": {"k_mesh": "6×6×6, shifted off Γ", "spin": "It was started with a moment, and the array's moments are all parallel. An edge's level is the two spins' mean.", "outcome": "The dopant mixes so strongly with the host's conduction band that its electrons are neither clearly free nor clearly bound, so they are given no number, Fermi level or mass.", "moment_bohr_magnetons": {"cell": 0.6, "in_the_dopant's_sphere": 0.04, "in_its_neighbours'": 0.65}, "undoped_gap_eV": 1.225, "conduction_edge": {"note": "It isn't well defined, since the dopant spreads its weight over levels that lie well apart.", "split_in_the_majority_spin_between": [{"shift_eV": -0.63, "weight_percent": 17}, {"shift_eV": -0.238, "weight_percent": 30}, {"shift_eV": -0.115, "weight_percent": 25}, {"shift_eV": 0.056, "weight_percent": 11}]}, "valence_edge": {"shift_eV": -0.036, "weight_kept_percent": 97, "on_the_dopant_percent": 0.4, "minority_spin_over_majority_eV": 0.048}, "next_valleys": [{"band": "conduction", "at": "K", "from_the_edge_when_undoped_eV": -0.072, "change_eV": null}], "impurity_bands_in_the_gap": [{"spin": "majority", "mean_eV": 1.02, "range_eV": [0.62, 1.47], "filled_percent": 72, "on_the_dopant_percent": 10, "on_its_neighbours_percent": 74, "can_hold_electrons": 1}], "energies_looked_at_eV": [-1.1, 2.4], "notes": ["In this method the undoped conduction band has another state 0.07 eV further into the gap than the edge that is followed, and so a narrower gap than is given."]}, "LAK, a meta-GGA made for gaps and bonding": {"k_mesh": "6×6×6, shifted off Γ", "spin": "It was started with a moment, and the array's moments are all parallel. An edge's level is the two spins' mean.", "outcome": "The dopant mixes so strongly with the host's conduction band that its electrons are neither clearly free nor clearly bound, so they are given no number, Fermi level or mass.", "moment_bohr_magnetons": {"cell": 0.9, "in_the_dopant's_sphere": 0.05, "in_its_neighbours'": 0.96}, "undoped_gap_eV": 1.08, "conduction_edge": {"note": "It isn't well defined, since the dopant spreads its weight over levels that lie well apart.", "split_in_the_majority_spin_between": [{"shift_eV": -0.668, "weight_percent": 17}, {"shift_eV": -0.206, "weight_percent": 54}, {"shift_eV": 0.106, "weight_percent": 13}, {"shift_eV": 0.364, "weight_percent": 7}]}, "valence_edge": {"shift_eV": -0.049, "weight_kept_percent": 96, "on_the_dopant_percent": 0.4, "minority_spin_over_majority_eV": 0.082}, "next_valleys": [{"band": "conduction", "at": "K", "from_the_edge_when_undoped_eV": 0.039, "change_eV": null}], "impurity_bands_in_the_gap": [{"spin": "majority", "mean_eV": 0.86, "range_eV": [0.45, 1.36], "filled_percent": 78, "on_the_dopant_percent": 10, "on_its_neighbours_percent": 74, "can_hold_electrons": 1}], "energies_looked_at_eV": [-1.0, 2.3]}}, "run_times": ["PBEsol relaxation of a doped cell in VASP, 6 runs (72 atoms): 457 to 1,578 s each on 8 vCPUs (AMD EPYC).", "r²SCAN+rVV10 relaxation of a doped cell in VASP, 3 runs (72 atoms): 838 to 6,270 s each on 32 vCPUs (AMD EPYC).", "r²SCAN+rVV10 relaxation of a doped cell in VASP, 3 runs (24 atoms): 214 to 718 s each on 16 vCPUs (AMD EPYC, Intel Xeon).", "r²SCAN bands of the doped cell in VASP, 2 runs (24 atoms): 300 to 592 s each on 16 vCPUs (AMD EPYC).", "r²SCAN+rVV10 stress of the doped cell in VASP (24 atoms): 1,007 s on 16 vCPUs (Intel Xeon).", "r²SCAN+rVV10 stress of the undoped cell in VASP (24 atoms): 735 s on 8 vCPUs (AMD EPYC).", "r²SCAN bands of the undoped cell in VASP (24 atoms): 287 s on 16 vCPUs (AMD EPYC).", "r²SCAN bands of the undoped cell with carriers in a uniform background in VASP (24 atoms): 208 s on 16 vCPUs (Intel Xeon).", "TASK bands of the doped cell in VASP (24 atoms): 1,017 s on 16 vCPUs (AMD EPYC).", "TASK bands of the undoped cell in VASP (24 atoms): 285 s on 16 vCPUs (AMD EPYC).", "TASK bands of the undoped cell with carriers in a uniform background in VASP (24 atoms): 189 s on 16 vCPUs (Intel Xeon).", "LAK bands of the doped cell in VASP (24 atoms): 518 s on 16 vCPUs (Intel Xeon).", "LAK bands of the undoped cell in VASP (24 atoms): 234 s on 16 vCPUs (AMD EPYC).", "LAK bands of the undoped cell with carriers in a uniform background in VASP (24 atoms): 266 s on 16 vCPUs (AMD EPYC).", "HSE06 bands of the doped cell in VASP (24 atoms): 3,096 s on 32 vCPUs (AMD EPYC).", "HSE06 bands of the undoped cell in VASP (24 atoms): 1,545 s on 32 vCPUs (AMD EPYC).", "HSE06 bands of the undoped cell with carriers in a uniform background in VASP (24 atoms): 2,153 s on 32 vCPUs (AMD EPYC)."]}